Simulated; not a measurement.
{"formula": "Mo4GaSnC2", "space_group": "P-6m2", "property": "relaxed structure and formation energy", "method": {"name": "r²SCAN", "program": "dft", "known_error": "On alloys and other crystals with few anions or none in our tests, it missed measured formation enthalpies by 0.05 eV per atom and volumes by 1.5% on average. Its competing phases and elements may have used any of our builds. Put on one zero, their energies agreed within 0.13 meV per atom in nine of ten, but about one magnetic run in fifty ended in another state."}, "notes": ["A learned potential took the relaxation's first steps, and DFT finished it. No distortion of lower symmetry was looked for, except any that an order of spins or orbitals brings, so the crystal may be unstable against one.", "The values with spin–orbit coupling rest on a further run, with no atom moved. All the others leave it out.", "The hull is built from a list of measured and predicted phases of these elements, in the same method. Most of those were relaxed by a learned potential and then loosely by DFT, which in a few left the potential's cell as it was.", "In our tests the cohesive energies of 22 transition metals missed by 0.4 eV per atom on average, and a compound carries its elements' errors in proportion.", "The states at the Fermi level are averaged over about 0.1 eV.", "A label such as Mo1 counts that element's sites, in the structure's order.", "Our list of phases has no other structure of this formula, so none was compared.", "r²SCAN puts grey tin, the reference for Sn, about 0.1 eV per atom too far below white tin, the metal (against the real difference in Mehl et al., arXiv:2010.07168). So a metal's formation energy can be about 0.1 eV too high for each Sn atom, as our fit to measured intermetallics also finds, with a wide scatter. That changes its energy above the hull only where elemental Sn is a competing phase."], "structure": {"cell": {"a": 3.141, "c": 13.111}, "sites": [["Mo", "2g", 0, 0, 0.3243], ["Mo", "2h", "1/3", "2/3", 0.1552], ["Ga", "1a", 0, 0, 0], ["Sn", "1d", "1/3", "2/3", 0.5], ["C", "2i", "2/3", "1/3", 0.2414]], "relaxed_in": "r²SCAN", "before_relaxation": {"source": "a calculated one from the Open Quantum Materials Database", "space_group": "P-6m2", "cell": {"a": 3.144, "c": 13.28}, "sites": [["Mo", "2g", 0, 0, 0.3259], ["Mo", "2h", "1/3", "2/3", 0.1565], ["Ga", "1a", 0, 0, 0], ["Sn", "1d", "1/3", "2/3", 0.5], ["C", "2i", "2/3", "1/3", 0.2424]]}}, "values": {"formation_energy_eV_per_atom": -0.039, "energy_above_hull_meV_per_atom": 110, "cohesive_energy_eV_per_atom": 5.52, "band_gap_eV": 0.0, "states_at_fermi_level_per_eV_per_atom": 0.59, "unenhanced_sommerfeld_coefficient_mJ_per_K2_per_mol_of_atoms": 1.38, "density_g_per_cm3": 8.84, "volume_Å3_per_atom": 14.0, "magnetic_order": "none", "formation_energy_with_spin_orbit_eV_per_atom": -0.037, "band_gap_with_spin_orbit_eV": 0.0, "states_at_fermi_level_with_spin_orbit_per_eV_per_atom": 0.59, "dimensions_of_bonding": 3, "is_polar": false, "nearest_neighbours_Å": {"Mo–C": 2.11, "Mo–Ga": 2.73, "Mo–Sn": 2.93}, "neighbours": {"Mo1": "3 C at 2.11 Å, 9 Mo (3 at 2.86 and 6 at 3.14 Å) and 3 Sn at 2.93 Å", "Mo2": "3 C at 2.14 Å, 3 Ga at 2.73 Å and 9 Mo (3 at 2.86 and 6 at 3.14 Å)", "Ga": "6 Mo at 2.73 Å and 6 Ga at 3.14 Å [distorted anticuboctahedron]", "Sn": "6 Mo at 2.93 Å and 6 Sn at 3.14 Å [anticuboctahedron]", "C": "6 Mo (3 at 2.11 and 3 at 2.14 Å) [CMo₆ octahedron, angles 85 to 96°]"}, "lowest_mixture_of_other_formulas": [{"formula": "MoC", "space_group": "P-6m2", "share_of_atoms": 0.5, "formation_energy_eV_per_atom": -0.159, "structure_is_from": "the Materials Project"}, {"formula": "Mo3Ga", "space_group": "Pm-3n", "share_of_atoms": 0.3, "formation_energy_eV_per_atom": -0.187, "structure_is_from": "the Materials Project"}, {"formula": "Sn", "share_of_atoms": 0.125}, {"formula": "MoGa2", "space_group": "Cmcm", "share_of_atoms": 0.075, "formation_energy_eV_per_atom": -0.184, "structure_is_from": "Alexandria"}], "energy_above_that_mixture_meV_per_atom": 110}, "notes_on_the_results": {"notes": ["Through its 3 C, each Mo shares edges with 3 Mo, and corners with 9 Mo (Mo–C–Mo 95 to 179°). That count leaves out Ga and Sn.", "The formation energy is relative to bcc Mo, α-Ga, grey Sn and graphite.", "No lower state came from starting with parallel or opposed spins."]}, "run_times": {"relaxation_and_ground_state": ["The learned potential PET-MAD, first guess at the structure, which DFT may not use (8 atoms): 10 s on 4 vCPUs (AMD EPYC).", "r²SCAN single point, 11 runs: from 13 s (8 atoms, 484 k-points, light settings) to 89 s (16 atoms, 242 k-points, spin-polarised, light settings) on 4 vCPUs (Intel Xeon), summing to 5.2 min.", "r²SCAN single point, 2 runs (16 atoms, spin-polarised, light settings): 31 s (216 k-points) and 36 s (288 k-points) on 16 vCPUs (Intel Xeon).", "r²SCAN relaxation (8 atoms, 432 k-points, 6 steps): 36 s on 4 vCPUs (Intel Xeon).", "r²SCAN single point with band energies (8 atoms, 441 k-points, bands at 164 k-points): 42 s on 4 vCPUs (Intel Xeon).", "r²SCAN single point with density of states (8 atoms, 243 k-points, 1,944-point k-mesh for the density of states): 34 s on 4 vCPUs (Intel Xeon).", "r²SCAN+SOC single point with density of states (8 atoms, 243 k-points, 1,944-point k-mesh for the density of states): 20 s on 16 vCPUs (AMD EPYC).", "Together these used 52 vCPU-minutes."]}}